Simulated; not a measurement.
{"title": "The resistivity that dilute Al adds to VSi2", "method": "Plane-wave PAW DFT in our DFT code, at 570 eV with a Fermi–Dirac smearing of 0.1 eV. In a small cell of 72 sites, r²SCAN relaxed each defect from one or more shaken starts with no symmetry, and the lowest end was searched for lower electronic and magnetic states in each functional but LAK, which is run without spin, and only where r²SCAN finds no moment. A moment that gains under 0.01 eV is dropped. That form, and up to two within 0.2 eV of it, were then relaxed with their symmetry held in a large cell of 243 sites at the crystal's own lattice, which chose between them. The resistivity is that of a lone defect in the infinite metal, to all orders in the large cell's self-consistent potential (on 4×4×4 k-points), and is averaged over its equivalent sites and orientations. One at.% is one defect for each 100 of the crystal's atoms. PBEsol, RPBE and LAK take the same structure, scaled to their own volume of the crystal. It's the cold, dilute limit, with no phonons, clusters or Kondo effect, and with no spin–orbit coupling unless that is named.", "our tests": "In our r²SCAN tests on about ten symmetric defects in six good metals, a denser mesh or a smearing of 0.04 eV changed the resistivity by at most 2%, and a cell of half the size by at most 4% (or 5% for one very weak scatterer). On 28 impurities' places, about twice as many fresh starts of the same kinds found nothing lower by more than about 0.01 eV, but other kinds of start often did. The functionals' spread is no bound on the error. Where H, B, C, N, O, F, P, S, Cl or Ar stands for a host atom, it was also searched from farther off that site. That found a lower form or pair at about one site in five, as their records say. Other guests had that search only in a few roomy hosts. About 600 of the searched sites also had a wider search in VASP, which led to a still lower form or pair at about 4% of them, so some of the rest probably have one too.", "lab check": "This method passed its lab check on elemental metals. The main method differed from the measured residual resistivities of 67 solutes and vacancies, in 12 elemental metals, by 30% on average, where our limit for passing is 35%. The 6 vacancies were off by a factor of 1.6 on average (5 too high), and the 12 solutes in cobalt by a factor of 1.6 on average (11 too low). The worst was a magnetic solute, too low by a factor of 4.9 in r²SCAN, but within a quarter in three other functionals. The main method differed from 6 less certain values, among them Ru's only two, by a factor of 2.3 on average. We found no measurement for Rh, Ir or a compound.", "host": {"formula": "VSi2", "structure": "C40", "space group": "P6_222 (180)", "a, b and c in r²SCAN, Å": [4.529, 4.529, 6.33]}, "defects": [{"defect": "Al on the V site", "the added resistivity in the dilute limit, in µΩ·cm per at.%, as a mean over directions": {"r²SCAN": 62.9, "PBEsol": 56.8, "RPBE": 59.3, "LAK": 67.8}, "the methods' range, as % of their mean": 18, "that resistivity along each axis, in r²SCAN": {"a": 80.6, "c": 27.6}, "that resistivity from the small cell, in r²SCAN": {"relaxed": 61.6, "with the host's atoms left on their sites": 51.6}, "the relaxed defect, in r²SCAN": {"nearest atoms' distances from it, Å (and those of their sites in the perfect crystal)": ["4 Si at 2.55 (2.49)", "4 Si at 2.66 (2.60)", "2 Si at 2.74 (2.64)", "4 V at 3.07 (3.10)"], "largest move of a host atom, Å": 0.09, "swelling of the crystal at a fixed number of sites, Å³, from the stress": 4.2, "Bader charge, e": 2.13, "host atoms' median Bader charges, e": {"V": 0.88, "Si": -0.44}}, "search": {"starts": 1}, "doubts": ["Some of these results are doubtful; see the notes after them."], "notes_on_the_results": {"doubts": ["Defects add very much in this crystal, as they do in semimetals. The value is only the slope at vanishing concentration, with the pure, cold crystal's Fermi level. A whole at.% would shift and blur the bands, and may add far less, as it may at room temperature."]}}, {"defect": "Al on the Si site", "the added resistivity in the dilute limit, in µΩ·cm per at.%, as a mean over directions": {"r²SCAN": 9.32, "PBEsol": 8.01, "RPBE": 8.17, "LAK": 9.72}, "the methods' range, as % of their mean": 19, "that resistivity along each axis, in r²SCAN": {"a": 11.6, "c": 4.76}, "that resistivity from the small cell, in r²SCAN": {"relaxed": 8.65, "with the host's atoms left on their sites": 6.37}, "the relaxed defect, in r²SCAN": {"nearest atoms' distances from it, Å (and those of their sites in the perfect crystal)": ["2 Si at 2.49 (2.47)", "2 V at 2.55 (2.48)", "1 Si at 2.59 (2.58)", "2 Si at 2.62 (2.63)", "2 V at 2.65 (2.61)", "1 V at 2.67 (2.62)", "2 Si at 3.05 (3.07)", "2 Si at 3.09 (3.12)"], "largest move of a host atom, Å": 0.06, "swelling of the crystal at a fixed number of sites, Å³, from the stress": 3.1, "Bader charge, e": 1.6, "host atoms' median Bader charges, e": {"V": 0.88, "Si": -0.44}}, "search": {"starts": 1}, "doubts": ["Some of these results are doubtful; see the notes after them."], "notes_on_the_results": {"doubts": ["Defects add very much in this crystal, as they do in semimetals. The value is only the slope at vanishing concentration, with the pure, cold crystal's Fermi level. A whole at.% would shift and blur the bands, and may add far less, as it may at room temperature."]}}], "where it sits": {"about": "Each place's energy over the lowest one's, in eV, with any host atom that it replaces returned to the crystal. Vibrations are left out, and this doesn't say how much dissolves. The energies depend on the host's chemical potentials, and are given at the two outer bounds, where one of its own point defects costs nothing. A compound that forms a second phase first can stop an eV or more short of either. A functional is left out if those defects lack it, or if in it they would form by themselves. A place that is lowest at both bounds is lowest at any composition, and otherwise these don't settle it.", "at the bound that is rich in V": {"on the V site": {"r²SCAN": 3.73, "PBEsol": 3.68, "RPBE": 3.53}, "on the Si site": {"r²SCAN": 0.0, "PBEsol": 0.0, "RPBE": 0.0}}, "at the bound that is rich in Si": {"on the V site": {"r²SCAN": 0.0, "PBEsol": 0.0, "RPBE": 0.0}, "on the Si site": {"r²SCAN": 1.54, "PBEsol": 1.63, "RPBE": 1.33}}, "halfway between those": {"on the V site": {"r²SCAN": 1.1, "PBEsol": 1.02, "RPBE": 1.1}, "on the Si site": {"r²SCAN": 0.0, "PBEsol": 0.0, "RPBE": 0.0}}}, "series": ["The resistivity of Al in place of an atom in conductors for wiring (those whose own defects typically add over 60 µΩ·cm per at.%)", "The resistivity of foreign atoms on the V site of VSi2", "The resistivity of foreign atoms on the Si site of VSi2"], "structures, in r²SCAN": {"crystal": {"primitive vectors, Å": [[4.5288, 0.0, 0.0], [-2.2644, 3.9221, 0.0], [0.0, 0.0, 6.3297]], "atoms, Å": ["V -1.1322 1.961 1.0549", "V 1.1322 1.961 5.2747", "V 2.2644 0 3.1648", "Si 2.2644 2.6445 3.1648", "Si -1.158 3.2833 5.2747", "Si 1.158 3.2833 1.0549", "Si 0 1.2775 3.1648", "Si 3.4224 0.6388 5.2747", "Si 1.1064 0.6388 1.0549"], "supercell, in primitive vectors": [[3, 0, 0], [0, 3, 0], [0, 0, 3]]}, "Al on the V site": {"place in the crystal, Å": [-1.132, 1.961, 1.055], "nearest atoms, from there": ["Al 0 0 0", "Si 1.153 -0.668 2.178", "Si -0.002 1.333 -2.178", "Si -1.153 0.668 2.178", "Si 0.002 -1.333 -2.178", "Si 2.296 -1.346 -0.009", "Si -0.018 2.661 0.009", "Si -2.296 1.346 -0.009", "Si 0.018 -2.661 0.009", "Si 2.371 1.369 0", "Si -2.371 -1.369 0", "V 2.243 0.012 -2.102", "V 1.132 1.936 2.102", "V -1.132 -1.936 2.102", "V -2.243 -0.012 -2.102", "Si -1.127 3.243 2.118", "Si 2.245 -2.598 -2.118", "Si -2.245 2.598 -2.118", "Si 1.127 -3.243 2.118", "Si 3.401 0.681 2.121", "Si 2.29 2.605 -2.121", "Si -3.401 -0.681 2.121", "Si -2.29 -2.605 -2.121", "Si -0.013 1.324 4.241", "Si 1.14 -0.674 -4.241", "Si 0.013 -1.324 4.241", "Si -1.14 0.674 -4.241"]}, "Al on the Si site": {"place in the crystal, Å": [2.264, 2.645, 3.165], "nearest atoms, from there": ["Al 0 -0.022 0", "Si -1.118 0.644 -2.12", "Si 1.118 0.644 2.12", "V -1.157 -0.693 2.166", "V 1.157 -0.693 -2.166", "Si 0 2.566 0", "Si -2.251 -1.357 0.013", "Si 2.251 -1.357 -0.013", "V -2.297 1.298 -0.006", "V 2.297 1.298 0.006", "V 0 -2.697 0", "Si -1.1 1.897 2.094", "Si 1.1 1.897 -2.094", "Si 1.14 -1.985 2.099", "Si -1.14 -1.985 -2.099", "V -1.134 3.245 -2.116", "V 1.134 3.245 2.116", "V -3.399 -0.684 -2.111", "V 3.399 -0.684 2.111", "Si -3.426 0.638 2.114", "Si 3.426 0.638 -2.114", "Si -1.164 -3.284 2.118", "Si 1.164 -3.284 -2.118", "Si -1.106 0.646 4.229", "Si 1.106 0.646 -4.229", "V -1.132 -0.685 -4.229", "V 1.132 -0.685 4.229"]}}, "run_times": ["r²SCAN relaxation of the perfect crystal in our DFT code (9 atoms): 11 s on 8 vCPUs (AMD EPYC).", "r²SCAN relaxations from several starts, without symmetry, in our DFT code, 2 runs (72 atoms): 472 to 485 s each on 16 vCPUs (Intel Xeon, Intel Xeon 6975P-C).", "r²SCAN search for lower electronic states in our DFT code, 2 runs (72 atoms): 524 to 660 s each on 16 vCPUs (Intel Xeon, Intel Xeon 6975P-C).", "PBEsol stresses of the perfect crystal, for its volume, in our DFT code (9 atoms): 23 s on 8 vCPUs (AMD EPYC).", "PBEsol search for lower electronic states in our DFT code, 2 runs (72 atoms): 119 to 120 s each on 16 vCPUs (AMD EPYC).", "RPBE stresses of the perfect crystal, for its volume, in our DFT code (9 atoms): 23 s on 8 vCPUs (AMD EPYC).", "RPBE search for lower electronic states in our DFT code, 2 runs (72 atoms): 91 to 146 s each on 16 vCPUs (AMD EPYC, AMD EPYC 9R45).", "r²SCAN relaxation in our DFT code, 2 runs (243 atoms): 441 to 601 s each on 16 vCPUs (AMD EPYC, Intel Xeon 6975P-C).", "r²SCAN residual resistivity in our DFT code, 5 runs (72 to 243 atoms): 98 to 2,152 s each on 16 vCPUs (AMD EPYC, AMD EPYC 9755, Intel Xeon, Intel Xeon 6975P-C).", "PBEsol residual resistivity in our DFT code (243 atoms): 1,629 s on 16 vCPUs (Intel Xeon).", "RPBE residual resistivity in our DFT code, in which at least one calculation stopped for want of memory, 2 runs: 260 to 984 s each on 16 vCPUs (Intel Xeon 6975P-C, Intel Xeon Platinum 8488C).", "RPBE residual resistivity in our DFT code, 2 runs (243 atoms): 40 to 49 s each on one H100.", "LAK stresses of the perfect crystal, for its volume, in our DFT code (9 atoms): 27 s on 8 vCPUs (AMD EPYC).", "LAK residual resistivity in our DFT code, in which at least one calculation stopped for want of memory, 2 runs: 197 to 711 s each on 16 vCPUs (Intel Xeon, Intel Xeon Platinum 8488C).", "LAK residual resistivity in our DFT code, 2 runs (243 atoms): 53 to 58 s each on one H100.", "r²SCAN single point on the perfect supercell in our DFT code, 2 runs (72 to 243 atoms): 14 to 76 s each on 16 vCPUs (AMD EPYC).", "PBEsol single point on the perfect supercell in our DFT code (243 atoms): 58 s on 16 vCPUs (AMD EPYC).", "RPBE single point on the perfect supercell in our DFT code (243 atoms): 62 s on 16 vCPUs (AMD EPYC).", "r²SCAN stresses of the perfect crystal, for its volume, in our DFT code (9 atoms): 35 s on 8 vCPUs (AMD EPYC).", "r²SCAN residual resistivity in our DFT code, in which at least one calculation stopped for want of memory: 274 s on 16 vCPUs (AMD EPYC 9755).", "r²SCAN residual resistivity in our DFT code (243 atoms): 54 s on one H100.", "PBEsol residual resistivity in our DFT code, in which at least one calculation stopped for want of memory: 137 s on 16 vCPUs (Intel Xeon 6975P-C).", "PBEsol residual resistivity in our DFT code (243 atoms): 47 s on one H100."]}